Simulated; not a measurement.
{"formula": "SrMg2Sb2", "space_group": "P-3m1", "property": "point defect", "of": {"defect": "Al on Mg's site"}, "method": {"name": "DD-RSH-CAM supercell at one k-point, with the atoms held where r²SCAN+rVV10 left them after a search in PBEsol, and corrected for its size", "program": "VASP 6.6.1, with our DFT code for the band gap and the permittivities, and pydefect 0.10.1 for the correction", "known_error": "Seventeen donors' levels were 0.19 eV from measured ones on average, but the six deeper than 0.1 eV were 0.4 off and the worst 1.7."}, "notes": ["Charges from +1 to −1 were calculated, in a supercell of 50 atoms whose images lie 11.3 Å apart. There, at one mean-value k-point, away from Γ, VASP relaxed ten defect structures with PBEsol, and then, with r²SCAN+rVV10, the best at each charge that the defect held. A relaxation stops, often at its first step in the second functional, once it is predicted to gain under 4 meV more in the first or 8 meV in the second, and that gain is counted. One that runs out of steps may have up to 50 meV left. The size correction (after Kumagai and Oba) uses a static permittivity of 13.2 to 14.6 by axis.", "Only the nearest neighbours are listed, so longer bonds may be left out.", "A shallow level's depth isn't the hybrid's own, since the model takes its mass and permittivity from the study in r²SCAN.", "The remaining notes are on the crystal's structure and ground state.", "The gap in r²SCAN+rVV10 is typically 20 to 30% too narrow, by our tests.", "With spin–orbit coupling a gap in r²SCAN+rVV10 is usually too narrow, so it needn't be nearer the real one than the gap without."], "caution": "Some of these results are doubtful; see the notes after them.", "values": {"host_band_gap_eV": 1.61, "stable_charges": [1, 0], "transition_levels": [{"charges": "+1/0", "above_valence_band_eV": 1.59, "below_conduction_band_eV": 0.02, "kind": "shallow donor"}]}, "structure": {"cell": {"a": 4.708, "c": 7.821}, "sites": [["Sr", "1a", 0, 0, 0], ["Mg", "2d", "1/3", "2/3", 0.3723], ["Sb", "2d", "1/3", "2/3", 0.7429]], "relaxed_in": "r²SCAN+rVV10", "starting_structure": "a measured one from the Crystallography Open Database"}, "ground_state": {"method": "r²SCAN+rVV10", "program": "our DFT code", "energy_above_hull_meV_per_atom": 0, "magnetic_order": "none"}, "notes_on_the_results": {"notes": ["VASP then ran DD-RSH-CAM on two of the defect's structures and on the perfect cell, with the atoms held. Those are the states that were stable in r²SCAN or might become so, and the hybrid hasn't tested any other charge. The valence-band top is the perfect cell's highest level, moved by r²SCAN's step from its k-point to the true top, and the gap of 1.6 eV is DD-RSH-CAM's by our DFT code. These values leave out spin–orbit coupling, which narrows the ground state's gap by 0.21 eV. DD-RSH-CAM's share of exact exchange falls from 100% at short range to 12% at long range, which is the inverse of the crystal's electronic permittivity, and is half way between at 0.4 Å.", "As the Fermi level rises through the gap, the defect's charge goes from +1 to 0. (+1/0) is shallow: no deeper state of its electron was found, and a hydrogen-like model with a calculated band mass of 0.32 free-electron masses binds it by roughly 0.023 eV. No negative state was found to be stable in the gap.", "Counting from the valence-band top, the study from r²SCAN+rVV10's energies, in HSE06's gap of 1.5 eV, has (+1/0) shallow, about 0.023 eV from the conduction-band bottom by a hydrogen-like model.", "At a charge of +1, it has 4 Sb at 2.75 Å and 3 Mg at 3.41 Å, where Mg had 4 Sb at 2.86 to 2.90 Å and 3 Mg at 3.37 Å.", "In DD-RSH-CAM some of the charge is in a band at a charge of 0, so that state is left out.", "At a charge of −1 the extra electrons spread widely from each of the search's usual starting structures that settled in PBEsol, whose conduction band lies too low. So four distorted starting structures were relaxed again at a k-point where that band lies 0.38 eV higher. None gave a settled structure with those electrons localised in the gap. A DX centre isn't ruled out.", "These further numbers aren't settled. A state at a charge of 0 isn't counted, since some of the charge is in a band. If it is counted, then by DD-RSH-CAM's own states, at +1 and 0, (+1/0) lies 0.10 eV below the conduction-band bottom. The energy of so spread an electron depends on the cell. At its one k-point, the perfect crystal's lowest empty level lies 0.34 eV above the conduction-band bottom, and the electron gains up to 0.19 eV by exchange with itself."]}, "run_times": {"this_property": ["Our DFT code, r²SCAN DFPT permittivity and Born charges with their ground state (5 atoms, 144 k-points, further k-points of its own for the field's response): 35 s on 4 vCPUs (AMD EPYC 9R45).", "Our DFT code, RPA@r²SCAN dielectric matrix at one q-point with its ground state (5 atoms, 4 k-points, 626 empty bands, 150 eV screening cutoff): 13 s on 16 vCPUs (AMD EPYC).", "Our DFT code, DD-RSH-CAM single point (5 atoms, 144 k-points): 15 s on 16 vCPUs (AMD EPYC).", "Our DFT code, DD-RSH-CAM's screened stand-in single point with band energies (5 atoms, 144 k-points, bands at 1 k-point): 23 s on 16 vCPUs (AMD EPYC).", "Our DFT code, r²SCAN single point, 2 runs (5 atoms): 5 s (75 k-points) and 7 s (288 k-points) on 4 vCPUs (AMD EPYC).", "Our DFT code, r²SCAN single point with band energies, 2 runs (5 atoms, 75 k-points): 6 s (bands at 22 k-points) and 9 s (bands at 68 k-points) on 4 vCPUs (AMD EPYC).", "Our DFT code, HSE06 single point with band energies (5 atoms, 144 k-points, bands at 1 k-point): 16 s on 16 vCPUs (AMD EPYC).", "Our DFT code, r²SCAN single point with band energies (5 atoms, 144 k-points, bands at 4 k-points): 3 s on 4 vCPUs (AMD EPYC).", "Our DFT code, r²SCAN DFPT Γ-point phonons, permittivity and Born charges with their ground state (5 atoms, 144 k-points, 405-point k-mesh for the density and further k-points of its own for the field's response): 48 s on 16 vCPUs (Intel Xeon).", "pydefect, finite-size charge corrections, 10 runs: 2 to 4 s each on 4 vCPUs (AMD EPYC), summing to 22 s.", "Its runs, timed or not, include those on the perfect crystal, and the semilocal search for the defect's structures."]}}